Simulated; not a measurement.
{"formula": "SrCo2Ge2", "space_group": "I4/mmm", "property": "dilute substitutional solute", "of": {"solute": "As"}, "method": {"name": "r²SCAN supercell, relaxed in a fixed cell and corrected for its strain", "program": "dft", "known_error": "In pure non-magnetic metals, plain r²SCAN missed 22 measured heats of solution by 0.13 eV on average and up to 0.5, 32 changes of volume by 0.6 Å³ and up to 3.8, with transition metals' the worst, and 18 bindings with a vacancy by 0.07 eV and up to 0.2, and all three heats at saturation were 0.3 to 0.7 eV too high; no compound was checked; no magnet was checked in this functional."}, "notes": ["One atom of As took the place of one of Ge or Co or Sr in an antiferromagnetic supercell of 60 atoms that repeats every 10.7 Å, and the atoms were relaxed in the fixed cell. Each of three unlike sites was calculated.", "The remaining notes are on the crystal's structure and ground state.", "r²SCAN can give a metal moments that are too large, or that the real one lacks, and can choose the wrong order."], "caution": "Some of these results are doubtful; see the notes after them.", "values": {"replaces": "Ge", "heat_of_solution_from_its_element_eV": -1.06, "chemical_potential_of_the_replaced_atom_for_that_heat_from_its_element_eV": -0.37, "heat_of_solution_at_saturation_eV": 0.4, "change_of_volume_Å3_per_solute_atom": 0.8}, "structure": {"cell": {"a": 4.095, "c": 10.686}, "sites": [["Sr", "2a", 0, 0, 0], ["Co", "4d", 0, 0.5, 0.25], ["Ge", "4e", 0, 0, 0.3599]], "relaxed_in": "r²SCAN", "starting_structure": "a calculated one from the Materials Project"}, "ground_state": {"method": "r²SCAN", "program": "dft", "energy_above_hull_meV_per_atom": 0, "magnetic_order": "antiferromagnetic"}, "notes_on_the_results": {"notes": ["Its heat of solution on Ge is −1.06 eV, counted from black As (space group Cmce, not its usual form), so dissolving it gives off heat. That is for the growth of the host that favours the solute most, with a chemical potential, counted from the element at 0 K, of −0.37 eV for Ge, in equilibrium with elemental Co and solid SrGe from the Materials Project. The heat would be 1.23 eV on Co and 1.49 eV on Sr, in the growth that favours each. So those differences needn't be site preferences. The As prefers the site of Ge to that of Co by 2.34 eV where the host is grown poorest in Ge, the site of Ge to that of Co by 2.08 eV where it is poorest in Co, and the site of Ge to that of Co by 2.18 eV where it is poorest in Sr. At saturation the heat on Ge is 0.40 eV, with chemical potentials, counted from the elements at 0 K, of −1.30 eV for As and −0.21 eV for Ge, in equilibrium with elemental Co, solid Sr₄As₃ from the Materials Project and solid CoGe (structure by analogy). That heat depends on how stable solid CoGe really is, for which only a predicted structure was used. The higher the heat at saturation, the less dissolves.", "With the As on Ge, relaxing moves the nearest atoms: 4 Co by 0.01 Å inwards. The As stays on the site, and as nearest neighbours has 4 Co at 2.35 Å. By the cell's stress and the host's bulk modulus, each atom of As would swell the crystal by 0.8 Å³, or 5% of a mean atom's volume. The As has next to no moment.", "On Co the As would change the volume by +9.4 Å³, and has 4 Ge at 2.57 Å and 4 Co at 2.87 to 2.96 Å. On Sr it would change the volume by −9.8 Å³, ends 1.10 Å off the site, and has 4 Co at 2.48 Å and 5 Ge at 2.86 to 2.97 Å.", "No site between the atoms was calculated. Each cell was relaxed again after the As had been pushed 0.3 Å off its place, so that no symmetry could hold it. That lowered the cell's energy by 1.36 eV for the lone As on Sr, and the results above are for that form. A lower form may still have been missed. Zero-point motion and the entropy of vibrations are left out.", "The remaining notes are on the crystal's structure and ground state.", "In its magnetic order, a distortion strains the crystal by up to 0.3%, which is averaged out in the structure that is given."]}, "run_times": {"this_property": ["Choice of a supercell: 3 s on 16 vCPUs (AMD EPYC).", "r²SCAN single point, 7 runs (spin-polarised): from 34 s (10 atoms, 864 k-points) to 14 min (60 atoms, 144 k-points) on 16 vCPUs, summing to 42 min.", "r²SCAN relaxation in a fixed cell, 10 runs (60 atoms, 16 k-points, spin-polarised): from 76 s (4 steps) to 9.3 min (14 steps) on 16 vCPUs (AMD EPYC), summing to 31 min.", "Together these used 20 vCPU-hours.", "Its runs, timed or not, include those on the perfect crystal, but not any shared ones behind its elements' energies and its competing phases."]}}